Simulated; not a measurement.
{"formula": "ScCo4Zn", "space_group": "F-43m", "property": "plasma frequency and Fermi velocity", "method": {"name": "r²SCAN", "program": "The DFT code and BoltzTraP2 26.3.1", "known_error": "In our tests on 28 metals, its plasma frequencies missed the measured ones by 13% in the median and were mostly too high, most of all in the magnets Fe and FeSn, at 1.7 and 2.6 times the measured."}, "notes": ["BoltzTraP2 interpolated the bands from 220 irreducible k-points. The sums over the Fermi surface are at 300 K, without spin–orbit coupling. The plasma frequency is Drude's, unscreened. All electrons are taken to have one mean free path λ, which isn't calculated. Correlations that make electrons heavier are left out.", "These are the figures of the magnetic order that is given, and can change much with that order.", "The remaining notes are on the crystal's structure and ground state.", "r²SCAN puts the magnetic metals Cr, Fe and Co too low in energy beside many of their compounds, so one that has been made can seem unstable, most of all where that element is among its competing phases.", "r²SCAN can give a metal moments that are too large, or that the real one lacks, and can choose the wrong order."], "structure": {"cell": {"a": 6.762}, "sites": [["Sc", "4a", 0, 0, 0], ["Co", "16e", 0.625, 0.625, 0.625], ["Zn", "4c", 0.25, 0.25, 0.25]], "relaxed_in": "r²SCAN", "starting_structure": "a calculated one from the Open Quantum Materials Database"}, "values": {"plasma_frequency_eV": 4.53, "rms_fermi_velocity_1e5_m_per_s": 3.2, "resistivity_times_mean_free_path_1e-16_ohm_m2": 8.96, "spin_polarisation_of_current_percent": 25}, "ground_state": {"method": "r²SCAN", "program": "dft", "energy_above_hull_meV_per_atom": 12, "magnetic_order": "ferromagnetic"}, "notes_on_the_results": {"notes": ["The mean plasma frequency is 3.58 eV for the majority spin and 2.77 eV for the minority spin, which add in squares. In these sums the two spins have 0.22 and 0.77 states per eV and atom, with root-mean-square velocities of 5.34 and 2.22 × 10⁵ m/s. With one relaxation time, the current's spin polarisation is 25%, in favour of the majority spin."]}, "run_times": {"this_property": ["r²SCAN single point with band energies, 2 runs (6 atoms, 11×11×11 k-mesh, spin-polarised): 18 s (bands at 45 k-points) and 28 s (bands at 104 k-points) on 4 vCPUs (AMD EPYC).", "r²SCAN single point with band energies, 3 runs (6 atoms, 11×11×11 k-mesh, spin-polarised): from 15 s (bands at 220 k-points) to 22 s (bands at 320 k-points) on 16 vCPUs (AMD EPYC), summing to 55 s.", "BoltzTraP2, band interpolation and Boltzmann transport, 3 runs (6 atoms, 13 bands): from 13 s (45 irreducible k-points) to 15 s (220 irreducible k-points) on 4 vCPUs (Intel Xeon), summing to 42 s.", "Together these used 21 vCPU-minutes."]}}